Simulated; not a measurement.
{"formula": "K2AlH4F", "space_group": "P4/mmm", "property": "spin–orbit splittings at the band edges", "method": {"name": "r²SCAN with spin–orbit coupling", "program": "dft", "known_error": "In our tests on 11 semiconductors with no atom heavier than tellurium, r²SCAN's split-off energies were typically 5% under the measured ones (in Carrier and Wei, arXiv:cond-mat/0403409), while its gaps are usually too narrow, and its spin splittings have had only one test against measurement (Sakano et al., arXiv:1205.3005)."}, "notes": ["The bands, and so the gap, were made self-consistent with spin–orbit coupling, with no atom moved.", "The crystal has an inversion, which with time reversal keeps every level twofold, so no band's spins are split.", "The remaining notes are on the crystal's structure and ground state.", "The gap in r²SCAN is typically 20 to 30% too narrow, by our tests."], "values": {"r²SCAN_gap_without_the_coupling_eV": 2.51, "r²SCAN_gap_with_the_coupling_eV": 2.51, "valence_top_at": "Z", "conduction_bottom_at": "Γ", "valence_spin_splitting_meV": 0, "valence_spin_splitting_coefficient_α_eV_Å": 0, "conduction_spin_splitting_meV": 0, "conduction_spin_splitting_coefficient_α_eV_Å": 0}, "structure": {"cell": {"a": 5.795, "c": 3.79}, "sites": [["K", "2e", 0, 0.5, 0.5], ["Al", "1a", 0, 0, 0], ["H", "4j", 0.211, 0.211, 0], ["F", "1b", 0, 0, 0.5]], "relaxed_in": "r²SCAN", "starting_structure": "a calculated one, made by putting other elements into a structure from the Materials Project or the Crystallography Open Database and relaxing it with the learned potential PET-OMat"}, "ground_state": {"method": "r²SCAN", "program": "dft", "energy_above_hull_meV_per_atom": 38, "magnetic_order": "none"}, "notes_on_the_results": {"notes": ["Without the coupling, neither edge is a threefold level that lies clear of the other bands, so no split-off energy is given."]}, "run_times": {"this_property": ["r²SCAN+SOC single point with band energies (8 atoms, 72 k-points, with a search for the band edges over many further k-points): 4 s on 16 vCPUs (Intel Xeon)."]}}